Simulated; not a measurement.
{"material": "amorphous Al₅₇Hf₄₃ oxide", "family": "amorphous high-κ oxides", "design": {"base": "Hf", "second": "Al", "second_percent": 57, "third": null, "third_percent": 0, "fourth": null, "fourth_percent": 0, "nitrogen": 0}, "nominal_atomic_percent": {"Al": 20.99, "Hf": 15.84, "O": 63.17}, "method": "The learned potential PET-MAD-S 1.6 cooled 6 melts of about 101 atoms (starting temperature 3900 to 4300 K) at 86 to 95 K/ps, with its pressure corrected to DFT's, to 45% of their starting temperature, and then to 300 K in a few ps. r²SCAN+rVV10 then relaxed each glass's atoms and volume at 0 K. Springs kept the hot anions from pairing. So fast a quench leaves more disorder than a real glass has, and the composition may really crystallise or unmix. VASP then calculated the cells in r²SCAN+rVV10 at one k-point, without spin. A cell counts as relaxed if no force is over 0.15 eV/Å. A learned potential proposes how the ions follow a strain or a field, and directions in which it slides are pinned. That can leave one cell's modulus a fifth too high. The moduli are Voigt's averages, an upper bound. Neighbours are counted within 1.32 times the cation's usual distance to its three nearest anions, and their means are over the cations. The mean bond length averages each kind of bond's median. The formation energy is from the elements' crystals and molecules, whose runs had their own cutoff and k-meshes, with no correction. The electrons' responses are plain r²SCAN's. The spectrum is of independent electrons on a finer mesh, with the empty bands raised by HSE06's shift. Tauc's line is fitted where α is 30,000 to 200,000 per cm, and no gap is given where it ends well below the cells' lowest transitions. The index is at 633 nm, from ε∞ in a finite field, with that spectrum's dispersion.", "check_against_measurements": {"summary": "Against measurements on dense films and bulk glasses of oxides and oxynitrides, this method's mean error, and its root-mean-square error in a change, were: density 1% low and 5% (45 cases); Young's modulus 18% low and 21% (29 cases); index 1% high and 3% (34 cases); dielectric constant κ 3% low and 37% (76 cases); Tauc gap 13% low and 23% (31 cases, and 1 with no value). Over amorphous materials of all sorts, they were 1% high and 2% for 50 bond lengths, and 1% high and 13% for 53 coordination numbers. No formation energy or thermal conductivity was compared.", "properties": {"density": {"bar": "met", "least_change_taken_as_resolved": "12%"}, "Young's modulus": {"bar": "missed, with an error in a change of 21% (23% among films), against a bar of 11% and 64% for predicting no change", "least_change_taken_as_resolved": "26%"}, "refractive index": {"bar": "missed, with an error in a change of 4.1% among films, against a bar of 3.5% and 19% for predicting no change", "least_change_taken_as_resolved": "7%"}, "dielectric constant κ": {"bar": "missed, with an error in a change of 37% (45% among films), against a bar of 15% and 90% for predicting no change", "least_change_taken_as_resolved": "57%"}, "Tauc gap": {"bar": "missed, with an error in a change of 23%, against a bar of 9% and 39% for predicting no change", "least_change_taken_as_resolved": "26%"}, "mean bond length": {"bar": "missed, with an error in a change of 2.7% among films, against a bar of 2% and 22% for predicting no change", "least_change_taken_as_resolved": "4%"}, "mean coordination number": {"bar": "missed, with an error in a change of 13% (15% among films), against a bar of 10% and 69% for predicting no change", "least_change_taken_as_resolved": "17%"}}}, "density_g_per_cm3": {"mean": 6.437, "standard_error": 0.066, "cells": 6}, "youngs_modulus_gpa": {"mean": 155.419, "standard_error": 9.186, "cells": 6}, "refractive_index": {"mean": 1.894, "standard_error": 0.009, "cells": 4}, "static_dielectric_constant": {"mean": 13.909, "standard_error": 0.841, "cells": 4}, "tauc_gap_ev": {"mean": 5.769, "standard_error": 0.031, "cells": 4}, "mean_coordination": {"mean": 5.464, "standard_error": 0.065, "cells": 6}, "mean_bond_length_angstrom": {"mean": 1.966, "standard_error": 0.004, "cells": 6}, "formation_energy_ev_per_atom": {"mean": -3.453, "standard_error": 0.004, "cells": 6}, "reuss_lower_bound_on_youngs_modulus_gpa": 131.855, "neighbours": {"Al": {"O": {"number": 4.719, "median_distance_angstrom": 1.823}}, "Hf": {"O": {"number": 6.458, "median_distance_angstrom": 2.105}}, "O": {"Al": {"number": 1.573, "median_distance_angstrom": 1.823}, "Hf": {"number": 1.615, "median_distance_angstrom": 2.105}}}, "spectrum": {"note": "Near and below the gap it includes the defect states that so fast a quench leaves.", "photon_energy_ev": [4.8, 5.3, 5.8, 6.3, 6.8, 7.3, 7.8, 8.3, 8.8], "epsilon_2": [0.0, 0.0, 0.042, 0.286, 0.947, 1.896, 2.725, 3.337, 3.532]}, "notes_on_the_results": {"remarks": ["HSE06's highest filled and lowest empty levels at Γ, which may be a defect's, lie 5.48, 5.71, 5.36, 5.64 eV apart in the cells. It puts the six levels on each side of the gap 1.15 eV further apart, on average, than r²SCAN does.", "Tauc's line is fitted to the cells' mean r²SCAN spectrum of independent electrons, raised by that much, where α is 30,000 to 200,000 cm⁻¹. α first reaches 10,000 cm⁻¹ at 5.95 eV and 100,000 cm⁻¹ at 6.65 eV.", "The cells' own indices are 1.879, 1.919, 1.894, 1.882, and those cells' mean density is 6.472 g/cm³."]}, "run_times": ["melt and quench on the learned potential PET-MAD-S 1.6 (with VASP's single points, to correct its pressure), 6 runs (98 to 103 atoms): 3,784 to 7,828 s each on 4 vCPUs (AMD EPYC, Intel Xeon).", "r²SCAN+rVV10 relaxation in VASP, 6 runs (98 to 103 atoms): 271 to 501 s each on 16 vCPUs (AMD EPYC, Intel Xeon).", "r²SCAN response to a field in VASP, 4 runs (98 to 103 atoms): 561 to 1,178 s each on 16 vCPUs (AMD EPYC, Intel Xeon).", "r²SCAN+rVV10 force constants in VASP, 4 runs (98 to 103 atoms): 448 to 1,754 s each on 16 vCPUs (AMD EPYC, Intel Xeon).", "r²SCAN+rVV10 elastic constants in VASP, 6 runs (98 to 103 atoms): 734 to 1,815 s each on 16 vCPUs (AMD EPYC, Intel Xeon).", "HSE06 levels in VASP, 4 runs (98 to 103 atoms): 117 to 179 s each on 16 vCPUs (AMD EPYC, Intel Xeon).", "r²SCAN optical spectrum in VASP, 4 runs (98 to 103 atoms): 405 to 688 s each on 16 vCPUs (AMD EPYC)."]}